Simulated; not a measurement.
{"formula": "SrCaGe", "space_group": "P-62m", "property": "refractive index and optical absorption", "method": {"name": "r²SCAN with spin–orbit coupling, by independent particles, with the shift that would give HSE06's gap without the coupling, and without excitons, local fields or phonons", "program": "dft"}, "notes": ["Optical spectrum by independent particles, in the DFT code with r²SCAN and spin–orbit coupling, on the structure that r²SCAN relaxed, without excitons, local fields or phonons. Each transition is smeared by 0.1 eV, which limits how well an onset is placed."], "caution": "Some of these results are doubtful; see the notes after them.", "values": {"refractive_index_at_589_nm": null, "onset_of_direct_absorption_at_1_per_μm_eV": null}, "structure": {"cell": {"a": 8.093, "c": 4.858}, "sites": [["Sr", "3f", 0.4183, 0, 0], ["Ca", "3g", 0.7427, 0, 0.5], ["Ge", "1a", 0, 0, 0], ["Ge", "2d", "1/3", "2/3", 0.5]], "relaxed_in": "r²SCAN", "starting_structure": "a calculated one from the Open Quantum Materials Database"}, "ground_state": {"method": "r²SCAN", "program": "dft", "energy_above_hull_meV_per_atom": 42, "magnetic_order": "none"}, "notes_on_the_results": {"notes": ["Since the unshifted direct gap with the coupling is so narrow, none of the figures in these notes is given as a value.", "Every transition is moved up by 0.15 eV, which without the coupling would make the least direct gap 0.21 eV, as in HSE06. The coupling leaves r²SCAN's least direct gap as it is. It leaves r²SCAN's band gap as it is, so the band gap is taken as the 0.21 eV in HSE06.", "Averaged over polarisations, absorption reaches 1 per μm (10⁴ cm⁻¹) at 0.21 eV, which is at the band gap of 0.21 eV, and 10 per μm at 0.28 eV. At 589 nm (2.10 eV) it is 61 per μm.", "Some polarisation reaches 1 per μm at 0.21 eV, and at 1.00 eV all of them do, a spread of 0.79 eV. By axis, it is first reached at 1.00 eV across c and 0.21 eV along c.", "Up to 7 eV, the mean ε₂, smoothed by 0.1 eV, has peaks of 22 at 2.1 eV and 11 at 3.7 eV.", "With the ions held, the mean permittivity is 38.34 in the static limit, for a long-wave index of 6.19 and a birefringence of 5.576. At 589 nm the mean refractive index is 4.22 (4.40 across c and 3.94 along c), with a birefringence of 0.458. That photon's energy lies above the direct gap, so the index there is the real part of a complex one, and can change fast with the wavelength. The mean index doesn't rise from 656 nm to 486, where it is 4.73 and 3.11, so it has no Abbe number.", "Sunlight (AM1.5G) offers 69.0 mA/cm² above the band gap of 0.21 eV, of which a film 500 nm thick on a mirror, with no reflection at its front, absorbs 68.2. With only the radiative loss of a perfect absorber with that gap, the film's efficiency would be 1.6%.", "Without the coupling, by the same functional and shift, absorption would reach 1 per μm at 0.21 eV, which is at its band gap of 0.21 eV; the spread between polarisations would be 0.79 eV; at 589 nm the absorption would be 67 per μm and the index 4.25; the film's efficiency would be 1.7%.", "The shift exceeds the unshifted direct gap with the coupling, so the strength of the absorption near the edge is uncertain. The coupling could be strong enough here to have inverted the bands, which this crystal's symmetry wouldn't show. If it has, this isn't an ordinary insulator's spectrum. With the coupling the unshifted direct gap is under 0.15 eV. In this sum one k-point at so narrow a gap stands for its whole cell of the mesh, or is missed, so the absorption near the edge and the permittivity can be out several times over.", "The remaining notes are on the crystal's structure and ground state.", "The crystal lies 42 meV per atom above another structure of this formula, a measured one (COD 1528698) in space group Pnma.", "In r²SCAN, a gap as narrow as this crystal's is often half the real one, or less."], "on_the_method": {"known_error": "Our tests don't cover a spectrum that fails its checks."}}, "run_times": {"this_property": ["r²SCAN single point (9 atoms, 45 k-points): 8 s on 4 vCPUs (AMD EPYC).", "HSE06 single point with band energies, 3 runs (9 atoms, 96 k-points): from 32 s (bands at 1 k-point) to 59 s (bands at 3 k-points) on 16 vCPUs (AMD EPYC), summing to 2.3 min.", "r²SCAN+SOC single point with band energies (9 atoms, 112 k-points, with a search for the band edges over many further k-points): 12 s on 16 vCPUs (AMD EPYC).", "r²SCAN+SOC ground state and band symmetries (9 atoms, 96 k-points): 49 s on 16 vCPUs (AMD EPYC).", "r²SCAN+SOC single point with independent-particle optics (9 atoms, 175 k-points, 11,200-point k-mesh for the optics, 260 bands): 13 min on 16 vCPUs (AMD EPYC).", "r²SCAN single point with independent-particle optics (9 atoms, 175 k-points, 11,200-point k-mesh for the optics, 130 bands): 1.7 min on 16 vCPUs (AMD EPYC).", "r²SCAN single point with independent-particle optics (9 atoms, 243 k-points, 130 bands, k·p interpolation between the k-points): 80 s on 4 vCPUs (AMD EPYC).", "Together these used 5.0 vCPU-hours."]}}